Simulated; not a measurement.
{"formula": "La4Ni", "space_group": "I4/m", "property": "electric field gradients and quadrupole couplings", "method": {"name": "r²SCAN", "program": "our DFT code", "known_error": "These runs use our DFT code's usual PAW data, as the ground state did."}, "notes": ["The gradients are for atoms at rest. Vzz is the tensor's principal value of largest size. A coupling is the size of eQVzz/h, for the isotope's tabulated quadrupole moment Q (Stone, IAEA, INDC(NDS)-0833, 2021).", "The gradients are those of the magnetic state, whose order, uneven filling of the orbitals or slight distortion can give a site a gradient or an asymmetry that the structure's symmetry forbids. Where it makes a site's atoms differ, the largest is given. An NQR line leaves out the hyperfine field of that order, which would split it."], "caution": "Some of these results are doubtful; see the notes after them.", "values": {"sites": {"La": {"Vzz_1e21_V_per_m2": 5.72, "asymmetry": 0.38, "Vzz_axis": "at right angles to c", "isotope": "139La", "quadrupole_coupling_size_MHz": 28.5, "highest_NQR_line_MHz": 6.02}, "Ni": {"Vzz_1e21_V_per_m2": 1.17, "asymmetry": 0.0, "isotope": "61Ni", "quadrupole_coupling_size_MHz": 4.58, "highest_NQR_line_MHz": 2.29}}}, "structure": {"cell": {"a": 9.289, "c": 3.693}, "sites": [["La", "8h", 0.2496, 0.4302, 0], ["Ni", "2a", 0, 0, 0]], "relaxed_in": "r²SCAN", "starting_structure": "a calculated one from the Alexandria database"}, "ground_state": {"method": "r²SCAN", "program": "our DFT code", "energy_above_hull_meV_per_atom": null, "magnetic_order": "antiferromagnetic"}, "notes_on_the_results": {"notes": ["The gradient at Ni is less sure than the known error says. In our repeats of gradients over 0.3 × 10²¹ V/m² that passed our other checks, our DFT code's and VASP's sizes differed by over a quarter at 17 of 48 sites of Ni, against 4% of the sites of most other elements.", "At Ni, a coarser mesh of k-points may change the gradient by up to a quarter, or by 0.04 × 10²¹ V/m² where it is small.", "The remaining notes are on the crystal's structure and ground state.", "DFT often gives a metal weak moments that the real one lacks, so this one's may not be real.", "We don't give the energy above the hull, which is in doubt."]}, "run_times": {"this_property": ["Our DFT code, r²SCAN single point with electric field gradients (5 atoms, 3,000 k-points, spin-polarised): 6.8 min on 16 vCPUs (Intel Xeon).", "Our DFT code, r²SCAN single point with electric field gradients on a coarser k-mesh as a check (5 atoms, 1,296 k-points, spin-polarised): 8.4 min on 4 vCPUs (Intel Xeon).", "Together these used 2.4 vCPU-hours."]}}